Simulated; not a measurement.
{"formula": "CsNbO3", "space_group": "P2_1/c", "property": "large polarons", "method": {"name": "r²SCAN, by Fröhlich's model and Feynman's solution of it, from the band masses, the Born charges and the vibrations at Γ", "program": "dft", "known_error": "In our tests on six simple semiconductors and halides, the electrons' coupling lay within 20% of the value that follows from measurements in five (listed by Devreese, arXiv:cond-mat/0004497) and was half of it in CuCl (whose measured phonon we took from memory), and holes, edges of d or f bands and compounds of Pb, Bi or Po weren't tested."}, "notes": ["Masses are in electron masses, at the polar phonons' energy from each band edge, and α is the Fröhlich coupling. The model leaves out short-range forces, which can trap a carrier whatever its α.", "Here k is in the reciprocal vectors of the cell that is given.", "The remaining notes are on the crystal's structure and ground state.", "In a wide-gap oxide of Ti, V, Nb, Ta, Mo or W, the gap in r²SCAN is typically 0 to 15% below the measured edge of absorption, by our tests."], "structure": {"cell": {"a": 5.13, "b": 16.032, "c": 9.248, "beta": 93.16}, "sites": [["Cs", "4e", 0.0944, 0.2419, 0.2066], ["Cs", "4e", 0.3845, 0.6067, 0.0123], ["Nb", "4e", 0.0288, 0.5018, 0.3151], ["Nb", "4e", 0.4608, 0.6042, 0.5528], ["O", "4e", 0.108, 0.0442, 0.3504], ["O", "4e", 0.1712, 0.608, 0.6739], ["O", "4e", 0.2492, 0.0354, 0.0403], ["O", "4e", 0.2491, 0.5998, 0.3696], ["O", "4e", 0.3223, 0.0648, 0.766], ["O", "4e", 0.4392, 0.2109, 0.9563]], "relaxed_in": "r²SCAN", "starting_structure": "a measured one from the Crystallography Open Database"}, "values": {"electron_frohlich_coupling": 9.88, "electron_polaron_binding_meV": null, "electron_polaron_mass_m_e": null, "hole_frohlich_coupling": null, "hole_polaron_binding_meV": null, "hole_polaron_mass_m_e": null, "mean_longitudinal_polar_phonon_meV": 44}, "ground_state": {"method": "r²SCAN", "program": "dft", "energy_above_hull_meV_per_atom": 0, "magnetic_order": "none"}, "notes_on_the_results": {"notes": ["ε∞ is 3.39 and ε₀ is 12.6, and 1/ε∞ − 1/ε₀, as a mean over directions, is 0.213. The longitudinal polar modes that screen most lie between 13 and 106 meV. One mean stands for them only roughly.", "Electrons, at Γ: the conductivity mass is 8.0, and α uses ⟨√m⟩² = 5.5. Summed over the polar modes, α is 9.88, and with a mean phonon of 42 meV the length √(ħ/2mω) is 4.0 Å. The polaron is bound by 563 meV, and its mass is 870. The polaron's binding and mass count as no value, since so strongly coupled a carrier may well trap itself and hop, which a large polaron's model doesn't describe.", "Holes, at the zone-boundary point k = (0, 0.5, 0.5): by our interpolation, one of their bands is flat, or curves the other way, in some direction, so no mass is given, and the model isn't applied.", "Each band within 0.12 eV of an edge is calculated out to 0.4 Å⁻¹ from it, and interpolated smoothly between the calculated directions. The conductivity mass is from the carriers' mean squared speed in those bands, by Boltzmann's weights. Their kT is set to two fifths of the phonons' energy, so that a parabolic band's current would be carried at that energy.", "For the coupling and the range of masses, a band is taken as a parabola in each direction, which understates α and the polaron's mass where it flattens further out. Where it doesn't reach the phonons' energy, the parabola is fitted where it comes nearest to that, and is rough. In the coupling, a split-off band counts by its Boltzmann factor at 300 K, or is left out if it's over 0.04 eV away and flat in some direction. A polaron's mass is the conductivity mass times the factor that Feynman's whole solution gives for the ellipsoid that best fits its band."]}, "run_times": {"this_property": ["r²SCAN DFPT Γ-point phonons, permittivity and Born charges with their ground state (40 atoms, 12 k-points, further k-points of its own for the field's response): 88 s on 16 vCPUs (AMD EPYC).", "r²SCAN single point with band energies, 2 runs (40 atoms, 12 k-points, bands at 105 k-points): 39 to 42 s each on 16 vCPUs (AMD EPYC).", "r²SCAN single point with band energies (40 atoms, 12 k-points, bands at 169 k-points): 83 s on 16 vCPUs (Intel Xeon).", "Together these used 67 vCPU-minutes."]}}